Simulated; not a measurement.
{"formula": "K2IBr", "space_group": "R-3m", "property": "orbital make-up of the electronic states", "method": {"name": "r²SCAN+rVV10, with Löwdin's projections of the states", "program": "our DFT code", "known_error": "In our tests on 61 crystals, our DFT code and VASP agreed within 0.05 eV on a centre and 1 point on a share nine times in ten, but another choice of orbitals often changes a share by 10 to 60% of itself, and typically moves a centre by 0.1 eV, or by 0.3 for an early metal's d and 0.7 for a metal's p."}, "notes": ["Our DFT code projects the states on free atoms' orbitals, made orthogonal by Löwdin's method, and our own script averages over energy, so counts and shares are approximate.", "A shell's centre is the mean energy of the middle 80% of its filled states, over all its element's atoms, and its marks are the means around their 10% and 90% points. Its count includes its share of the bonds, so a formally empty shell has one too.", "Energies are from the valence-band top, and states are counted down to −17 eV. A shell may have gaps between its marks, so its centre is a mean and needn't be a level. Weight in a distant band can pull a mark far out, and the centre too.", "The shares of the highest filled and the lowest empty state are means over any states that are degenerate with them. Those within 0.3 eV can differ, since a flatter band nearby can outweigh that state.", "These states are calculated without spin–orbit coupling, which would split Br 4p and I 5p.", "The remaining notes are on the crystal's structure and ground state.", "The gap of a halide in r²SCAN+rVV10 is typically 25 to 35% too narrow, by our tests.", "With spin–orbit coupling a gap in r²SCAN+rVV10 is usually too narrow, so it needn't be nearer the real one than the gap without."], "caution": "Some of these results are doubtful; see the notes after them.", "values": {"filled_shells": {"K 3p": {"electrons_per_atom": 6.0, "centre_eV": -12.21, "lower_mark_eV": -12.3, "upper_mark_eV": -12.1}, "I 5p": {"electrons_per_atom": 5.7, "centre_eV": -0.55, "lower_mark_eV": -1.1, "upper_mark_eV": -0.2}, "Br 4p": {"electrons_per_atom": 5.8, "centre_eV": -1.25, "lower_mark_eV": -1.6, "upper_mark_eV": -0.8}}, "shares_within_0.3_eV_of_the_valence_band_top_percent": {"I 5p": 97, "Br 4p": 1, "the rest": 1}, "shares_within_0.3_eV_of_the_conduction_band_bottom_percent": {"I 5p": 1, "Br 4p": 1, "the rest": 98}, "shares_of_the_highest_filled_state_percent": {"I 5p": 96, "Br 4p": 3, "the rest": 1}, "shares_of_the_lowest_empty_state_percent": {"the rest": 100}}, "structure": {"cell": {"a": 4.785, "c": 23.492}, "sites": [["K", "6c", 0, 0, 0.2439], ["I", "3a", 0, 0, 0], ["Br", "3b", 0, 0, 0.5]], "relaxed_in": "r²SCAN+rVV10", "starting_structure": "a calculated one from the Alexandria database"}, "ground_state": {"method": "r²SCAN+rVV10", "program": "our DFT code", "energy_above_hull_meV_per_atom": 6, "magnetic_order": "none"}, "notes_on_the_results": {"notes": ["The highest energy at which K 3p holds most of the states is −12.07 eV, and the next band begins 1.40 eV above that.", "The rest of the states lies in shells that aren't named, such as most elements' outer s, or in no orbital, as between the atoms. At the conduction-band bottom it is so large that the named shells are a poor description. Most metals' empty p shells aren't projected on, so their neighbours' counts and shares take in part of that weight."]}, "run_times": {"this_property": ["Our DFT code, r²SCAN+rVV10 single point with density of states (4 atoms, 6×6×6 k-mesh, 14×14×14 k-mesh for the density of states): 16 s on 16 vCPUs (Intel Xeon)."]}}